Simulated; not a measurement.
{"material": "AlN with La on 8.33% of the cation sites, with the dopants in quasi-random arrangement 3, stress-free", "series": ["AlN with 4 La on cation sites, in a cell of 48 formula units, stress-free: the dopants' arrangement changes", "AlN with 4 X on cation sites, in a cell of 48 formula units, with the dopants in quasi-random arrangement 3, stress-free: the element X changes", "AlN with n La on cation sites, in a cell of 48 formula units, with the dopants in quasi-random arrangement 3, stress-free: the number n changes"], "method": "Plane-wave PAW DFT in our DFT code, with static nuclei, in a neutral periodic cell of 48 formula units, Al44La4N48. Structures were searched with the learned potential PET-MAD, which also proposed the steps, and relaxed on r²SCAN+rVV10's forces at the k-point (¼, ¼, ¼). Values in r²SCAN, PBEsol and LDA are each relaxed again in that functional, on its own lattice, and HSE06's are single points on the r²SCAN+rVV10 structures. Energies, gaps and charges are taken on four k-points that include Γ, after a search for lower electronic states, which also tries spin in the main method, and in the others if the gap is narrow. A gap is between the last filled and the first empty level there, a defect's included. The smooth cutoff is centred at 570 eV, or 510 eV in HSE06. The cell's size and c/a are free, and it keeps its hexagonal or cubic shape. The cations are in one fixed quasi-random arrangement. Coordinations are Hoppe's effective ones, with their weighted bond lengths. The layered structure is the wurtzite's own cell, relaxed with each column's mean buckling held at zero, so it needn't be a minimum. Rock salt and zinc blende have a quasi-random arrangement of their own. Two cells' levels are lined up by the mean electrostatic potential at their N atoms. There is no vibrational, surface or interface energy.", "known_errors": ["The checks against measurements give mean differences, for r²SCAN+rVV10 unless another method is named. Our marks were set beforehand. A value's is in brackets, and changes between compositions or stresses have to be within 50% of their size, with 80% going the right way.", "The lattice constant a, against AlScN and GaScN films: 0.8% off on 13 values (mark 1%); the changes are 31% off; 9 of 9 go the right way. This met our marks.", "The ratio c/a, against AlScN, AlBN, GaScN and ZnMgO films: 0.9% off on 20 values (mark 1.5%); the changes are 33% off; 12 of 12 go the right way. This met our marks.", "The HSE06 gap, against AlScN, AlBN, AlYN and ZnMgO films: 12% off on 13 values (mark 10%); the changes are 39% off; 7 of 8 go the right way. This missed our marks.", "The dopant's share past which rock salt is lower than wurtzite, against where it first appears in films: 33% off on 4 values (mark 25%). This missed our marks. It's 49% against 35 to 40% in AlScN, 37% against 58% in ZnMgO, and 19% against 30% in AlCrN.", "Other dopants weren't checked, nor the effects of vacancies or strain.", "VASP's r²SCAN+rVV10 differs by 1% on 7 energies (of 339 meV per formula unit on average).", "In undoped crystals, on 33 energies (of 350 meV per formula unit on average), the differences from the RPA are 3% for r²SCAN+rVV10, 5% for r²SCAN, 9% for PBEsol, 6% for LDA and 4% for HSE06.", "A doped cell's stress-free phases are searched twice, the second time harder. So a lower form may remain.", "Another quasi-random arrangement of the dopants changed 36 energies between phases by 5% on average, and 27 meV per formula unit at most."], "energy_over_the_wurtzite_phase_meV_per_formula_unit": {"layered hexagonal (held flat)": {"r²SCAN+rVV10": 284.8, "r²SCAN": 292.6, "PBEsol": 237.0, "LDA": 239.8, "HSE06": 278.6, "methods_agree_on_the_sign": "yes"}, "rock salt": {"r²SCAN+rVV10": 473.0, "r²SCAN": 506.2, "PBEsol": 357.9, "LDA": 356.6, "HSE06": 464.3, "methods_agree_on_the_sign": "yes"}, "zinc blende": {"r²SCAN+rVV10": 50.4, "r²SCAN": 50.4, "PBEsol": 48.5, "LDA": 49.3, "HSE06": 54.7, "methods_agree_on_the_sign": "yes"}}, "lowest_of_these": {"r²SCAN+rVV10": "wurtzite", "r²SCAN": "wurtzite", "PBEsol": "wurtzite", "LDA": "wurtzite", "HSE06": "wurtzite"}, "changes": {"from": "AlN with La on 8.33% of the cation sites, stress-free", "the wurtzite phase's own energy, in meV per formula unit": {"r²SCAN+rVV10": 5.4, "r²SCAN": 5.8, "PBEsol": 4.2, "LDA": 3.8, "HSE06": 6.1, "methods_agree_on_the_sign": "yes"}, "the layered hexagonal (held flat) phase's energy over the wurtzite phase's, in meV per formula unit": {"r²SCAN+rVV10": 10.3, "r²SCAN": 10.2, "PBEsol": 9.5, "LDA": 10.0, "HSE06": 10.0, "methods_agree_on_the_sign": "yes"}, "the rock salt phase's energy over the wurtzite phase's, in meV per formula unit": {"r²SCAN+rVV10": 36.7, "r²SCAN": 34.8, "PBEsol": 23.7, "LDA": 26.8, "HSE06": 33.6, "methods_agree_on_the_sign": "yes"}, "the zinc blende phase's energy over the wurtzite phase's, in meV per formula unit": {"r²SCAN+rVV10": 7.0, "r²SCAN": 6.4, "PBEsol": 6.9, "LDA": 7.8, "HSE06": 5.8, "methods_agree_on_the_sign": "yes"}, "the wurtzite phase's gap, in eV": {"r²SCAN+rVV10": -0.06, "r²SCAN": -0.06, "PBEsol": -0.02, "LDA": -0.04, "HSE06": -0.04, "methods_agree_on_the_sign": "too close to tell"}, "the wurtzite phase's last filled and first empty levels, in eV": {"HSE06": [0.04, 0.0]}}, "phases": {"wurtzite": {"search": "PET-MAD relaxed 51 starts, of which 51 kept this phase, and r²SCAN+rVV10 refined 2.", "r²SCAN+rVV10": {"a_A": 3.173, "c_A": 5.083, "c_over_a": 1.602, "mean_u": 0.3821, "least_and_most_buckling_of_a_column_A": [0.34, 0.71], "volume_per_cation_site_A3": 22.17, "by_element": {"Al": {"coordination": 4.0, "bond_A": 1.905, "bader_charge_e": 2.49}, "La": {"coordination": 4.0, "bond_A": 2.307, "bader_charge_e": 1.79}, "N": {"coordination": 3.7, "bond_A": 1.908, "bader_charge_e": -2.43}}}, "r²SCAN": {"a_A": 3.178, "c_A": 5.091}, "PBEsol": {"a_A": 3.18, "c_A": 5.087}, "LDA": {"a_A": 3.155, "c_A": 5.047}, "gap_eV": {"r²SCAN+rVV10": 3.34, "r²SCAN": 3.36, "PBEsol": 2.75, "LDA": 2.87, "HSE06": 4.19}}, "layered hexagonal (held flat)": {"r²SCAN+rVV10": {"a_A": 3.363, "c_A": 4.333, "c_over_a": 1.288, "mean_u": 0.5, "least_and_most_buckling_of_a_column_A": [0.0, 0.0], "volume_per_cation_site_A3": 21.23, "by_element": {"Al": {"coordination": 4.3, "bond_A": 1.948, "bader_charge_e": 2.51}, "La": {"coordination": 4.8, "bond_A": 2.31, "bader_charge_e": 1.76}, "N": {"coordination": 4.1, "bond_A": 1.952, "bader_charge_e": -2.45}}}, "r²SCAN": {"a_A": 3.366, "c_A": 4.345}, "PBEsol": {"a_A": 3.377, "c_A": 4.315}, "LDA": {"a_A": 3.352, "c_A": 4.274}, "gap_eV": {"r²SCAN+rVV10": 2.66, "r²SCAN": 2.7, "PBEsol": 2.25, "LDA": 2.29, "HSE06": 3.42}, "last_filled_and_first_empty_levels'_shifts_from_the_wurtzite_phase_eV": {"HSE06": [0.64, -0.13]}}, "rock salt": {"search": "PET-MAD relaxed 51 starts, of which 51 kept this phase, and r²SCAN+rVV10 refined 3.", "r²SCAN+rVV10": {"a_A": 4.195, "volume_per_cation_site_A3": 18.46, "by_element": {"Al": {"coordination": 5.4, "bond_A": 2.035, "bader_charge_e": 2.52}, "La": {"coordination": 5.9, "bond_A": 2.351, "bader_charge_e": 1.78}, "N": {"coordination": 5.2, "bond_A": 2.043, "bader_charge_e": -2.46}}}, "r²SCAN": {"a_A": 4.243}, "PBEsol": {"a_A": 4.195}, "LDA": {"a_A": 4.161}, "gap_eV": {"r²SCAN+rVV10": 3.1, "r²SCAN": 2.96, "PBEsol": 2.65, "LDA": 2.63, "HSE06": 3.8}, "last_filled_and_first_empty_levels'_shifts_from_the_wurtzite_phase_eV": {"HSE06": [0.25, -0.14]}}, "zinc blende": {"search": "PET-MAD relaxed 51 starts, of which 51 kept this phase, and r²SCAN+rVV10 refined 2.", "r²SCAN+rVV10": {"a_A": 4.464, "volume_per_cation_site_A3": 22.23, "by_element": {"Al": {"coordination": 4.0, "bond_A": 1.905, "bader_charge_e": 2.48}, "La": {"coordination": 4.0, "bond_A": 2.299, "bader_charge_e": 1.78}, "N": {"coordination": 3.7, "bond_A": 1.909, "bader_charge_e": -2.43}}}, "r²SCAN": {"a_A": 4.47}, "PBEsol": {"a_A": 4.471}, "LDA": {"a_A": 4.436}, "gap_eV": {"r²SCAN+rVV10": 3.14, "r²SCAN": 3.17, "PBEsol": 2.55, "LDA": 2.57, "HSE06": 3.83}, "last_filled_and_first_empty_levels'_shifts_from_the_wurtzite_phase_eV": {"HSE06": [0.0, -0.36]}}}, "r²SCAN+rVV10_structure_of_the_wurtzite_phase": {"cell_A": [[9.52, 0.0, 0.0], [0.0, 10.993, 0.0], [0.0, 0.0, 10.167]], "fractional_positions": {"Al": "0.9947 0.0017 0.9888; 0.1616 0.2490 0.9989; 0.9858 0.1700 0.2444; 0.1614 0.4046 0.2468; 0.9937 0.9984 0.5119; 0.1633 0.2590 0.4928; 0.9981 0.1688 0.7474; 0.1623 0.4136 0.7491; 0.0001 0.4968 0.9998; 0.1627 0.7407 0.9888; 0.9947 0.6571 0.2500; 0.9962 0.4989 0.4988; 0.1572 0.7430 0.5217; 0.9953 0.6613 0.7529; 0.1606 0.9158 0.7649; 0.3381 0.0026 0.9862; 0.5041 0.2613 0.9962; 0.3431 0.1801 0.2345; 0.5041 0.4107 0.2465; 0.4980 0.2650 0.4973; 0.3316 0.1740 0.7607; 0.5012 0.4161 0.7497; 0.3300 0.4896 0.9919; 0.5042 0.7458 0.9916; 0.5149 0.9189 0.2574; 0.3297 0.4976 0.5121; 0.5068 0.7423 0.5144; 0.3342 0.6628 0.7505; 0.5008 0.9125 0.7547; 0.8321 0.2597 0.9946; 0.6692 0.1750 0.2644; 0.8286 0.4185 0.2484; 0.6712 0.9984 0.4889; 0.8341 0.2523 0.5007; 0.6653 0.1717 0.7389; 0.8326 0.4167 0.7487; 0.6673 0.5020 0.9974; 0.8413 0.7438 0.9983; 0.6763 0.6716 0.2477; 0.8322 0.9156 0.2648; 0.6683 0.5011 0.4984; 0.8344 0.7457 0.5005; 0.6705 0.6634 0.7513; 0.8340 0.9110 0.7425", "La": "0.1611 0.9232 0.2361; 0.3346 0.0132 0.5086; 0.3463 0.6549 0.2537; 0.6720 0.0045 0.0154", "N": "0.9568 0.0152 0.1706; 0.1573 0.2395 0.1856; 0.9991 0.1640 0.4374; 0.1625 0.4231 0.4376; 0.9989 0.0027 0.6973; 0.1664 0.2481 0.6848; 0.9956 0.1694 0.9350; 0.1609 0.4119 0.9362; 0.9965 0.4924 0.1898; 0.1460 0.7276 0.1696; 0.9983 0.6615 0.4410; 0.1415 0.9002 0.4656; 0.9988 0.4975 0.6875; 0.1622 0.7481 0.7106; 0.9983 0.6567 0.9372; 0.1647 0.9171 0.9564; 0.3738 0.0162 0.1778; 0.5155 0.2519 0.1838; 0.3334 0.2061 0.4177; 0.4995 0.4283 0.4373; 0.3291 0.0030 0.7334; 0.4935 0.2513 0.6849; 0.3350 0.1761 0.9461; 0.5019 0.4224 0.9355; 0.3311 0.4597 0.1751; 0.5348 0.7693 0.1732; 0.3300 0.6664 0.4849; 0.5186 0.8957 0.4402; 0.3310 0.4936 0.6981; 0.5044 0.7465 0.6992; 0.3350 0.6586 0.9450; 0.4832 0.9020 0.9319; 0.6745 0.0090 0.2465; 0.8263 0.2565 0.1875; 0.6629 0.1751 0.4516; 0.8315 0.4159 0.4378; 0.6643 0.0000 0.6900; 0.8357 0.2525 0.6861; 0.6666 0.1965 0.9216; 0.8342 0.4219 0.9379; 0.6637 0.5052 0.1885; 0.8397 0.7524 0.1922; 0.6685 0.6638 0.4384; 0.8381 0.9123 0.4512; 0.6664 0.4983 0.6879; 0.8334 0.7441 0.6864; 0.6727 0.6649 0.9380; 0.8573 0.8978 0.9230"}}, "run_times": ["one phase's search with PET-MAD, and its r²SCAN+rVV10 relaxations in our DFT code, 6 runs (96 atoms): 152 to 274 s each on 8 vCPUs (AMD EPYC, Intel Xeon).", "one route's r²SCAN+rVV10 relaxations and elastic bands in our DFT code, with starts and steps from PET-MAD (96 atoms): 1,365 s on 8 vCPUs (Intel Xeon).", "r²SCAN+rVV10 single points in our DFT code, with a search for lower electronic states and Bader charges (96 atoms): 528 s on 8 vCPUs (Intel Xeon).", "the phases, bands and saddle relaxed again in r²SCAN, in our DFT code, with steps from PET-MAD (96 atoms): 371 s on 8 vCPUs (Intel Xeon).", "r²SCAN single points in our DFT code, with a search for lower electronic states (96 atoms): 94 s on 8 vCPUs (Intel Xeon).", "the phases, bands and saddle relaxed again in PBEsol, in our DFT code, with steps from PET-MAD (96 atoms): 372 s on 8 vCPUs (Intel Xeon).", "PBEsol single points in our DFT code, with a search for lower electronic states (96 atoms): 90 s on 8 vCPUs (Intel Xeon).", "the phases, bands and saddle relaxed again in LDA, in our DFT code, with steps from PET-MAD (96 atoms): 501 s on 8 vCPUs (Intel Xeon).", "LDA single points in our DFT code, with a search for lower electronic states (96 atoms): 138 s on 8 vCPUs (Intel Xeon).", "HSE06 single points in our DFT code, with a search for lower electronic states (96 atoms): 1,850 s on 16 vCPUs (Intel Xeon)."]}